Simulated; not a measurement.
{"formula": "CuScOTe", "space_group": "P4/nmm", "property": "infrared spectrum", "method": {"name": "r²SCAN, from the harmonic vibrations at Γ and the Born charges", "program": "dft", "known_error": "In our tests of r²SCAN on 200 measured infrared and Raman lines of 41 crystals, half of the frequencies were within 1.6% and nine in ten within 7%, soft ones worst, but no intensity was compared with a measurement."}, "notes": ["By symmetry, the optical modes are 2A1g + 2B1g + 4Eg, seen in Raman spectra alone; and 3A2u + 3Eu, seen in infrared spectra alone.", "Only a few kinds of bond are examined in naming a mode's motion, so it may also stretch others.", "The lines are at their harmonic, transverse frequencies. Stability away from Γ wasn't calculated. Intensities are areas, averaged over directions and for a mole of the formula as it's written. A relative one has the largest as 100, and is null where symmetry forbids the line. Brackets give the direction of the field that is absorbed. Only the main shares of the kinetic energy are given.", "The values leave out spin–orbit coupling.", "The remaining notes are on the crystal's structure and ground state.", "r²SCAN puts Cu's and Ag's filled d levels too high, so such a compound's gap is typically 0.6 to 1.1 eV too narrow, and can close."], "structure": {"origin_choice": 2, "cell": {"a": 3.794, "c": 9.343}, "sites": [["Cu", "2a", 0.75, 0.25, 0], ["Sc", "2c", 0.25, 0.25, 0.3984], ["O", "2b", 0.75, 0.25, 0.5], ["Te", "2c", 0.25, 0.25, 0.802]], "relaxed_in": "r²SCAN", "starting_structure": "a calculated one from the Open Quantum Materials Database"}, "values": {"infrared_active_lines": 6, "strongest_line_cm-1": 360, "its_intensity_km_per_mol": 2124, "total_intensity_km_per_mol": 3956, "highest_polar_longitudinal_frequency_cm-1": 566, "lines": [{"frequency_cm-1": 51, "symmetry": "Eu (⊥ c)", "relative_intensity": 5, "raman_active": false, "kinetic_energy": "Sc 57%, Cu 18%, O 17%"}, {"frequency_cm-1": 73, "symmetry": "Eg", "relative_intensity": null, "raman_active": true, "kinetic_energy": "Te 81%, Cu 19%"}, {"frequency_cm-1": 103, "symmetry": "Eu (⊥ c)", "relative_intensity": 7, "raman_active": false, "kinetic_energy": "Cu 56%, Te 41%"}, {"frequency_cm-1": 119, "symmetry": "B1g", "relative_intensity": null, "raman_active": true, "kinetic_energy": "Cu 100%"}, {"frequency_cm-1": 131, "symmetry": "A2u (∥ c)", "relative_intensity": 3, "raman_active": false, "kinetic_energy": "Sc 63%, Cu 15%"}, {"frequency_cm-1": 140, "symmetry": "Eg", "relative_intensity": null, "raman_active": true, "kinetic_energy": "Cu 80%, Te 19%"}, {"frequency_cm-1": 147, "symmetry": "A1g", "relative_intensity": null, "raman_active": true, "kinetic_energy": "Te 100%"}, {"frequency_cm-1": 169, "symmetry": "A2u (∥ c)", "relative_intensity": 6, "raman_active": false, "kinetic_energy": "Cu 59%, Te 38%"}, {"frequency_cm-1": 207, "symmetry": "Eg", "relative_intensity": null, "raman_active": true, "kinetic_energy": "Sc 99%"}, {"frequency_cm-1": 301, "symmetry": "A1g", "relative_intensity": null, "raman_active": true, "kinetic_energy": "Sc 100%"}, {"frequency_cm-1": 345, "symmetry": "B1g", "relative_intensity": null, "raman_active": true, "kinetic_energy": "O 100%", "motion": "stretches Sc–O"}, {"frequency_cm-1": 360, "symmetry": "Eu (⊥ c)", "relative_intensity": 100, "raman_active": false, "kinetic_energy": "O 77%, Sc 23%", "motion": "stretches Sc–O"}, {"frequency_cm-1": 457, "symmetry": "A2u (∥ c)", "relative_intensity": 65, "raman_active": false, "kinetic_energy": "O 81%, Sc 17%", "motion": "stretches Sc–O"}, {"frequency_cm-1": 519, "symmetry": "Eg", "relative_intensity": null, "raman_active": true, "kinetic_energy": "O 100%", "motion": "stretches Sc–O"}]}, "ground_state": {"method": "r²SCAN", "program": "dft", "energy_above_hull_meV_per_atom": 100, "magnetic_order": "none"}, "notes_on_the_results": {"notes": ["The Born charges, as means over directions and each element's atoms, are 0.85 for Cu, 4.88 for Sc, −3.49 for O and −2.24 for Te."]}, "run_times": {"this_property": ["r²SCAN DFPT Γ-point phonons, permittivity and Born charges with their ground state (8 atoms, 192 k-points, 720-point k-mesh for the density and further k-points of its own for the field's response): 97 s on 16 vCPUs (Intel Xeon).", "r²SCAN DFPT Γ-point phonons with their ground state (8 atoms, 648 k-points): 65 s on 16 vCPUs (Intel Xeon).", "Together these used 43 vCPU-minutes."]}}